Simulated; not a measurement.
{"formula": "YSc2Ag", "space_group": "P4mm", "property": "plasma frequency and Fermi velocity", "method": {"name": "r²SCAN", "program": "The DFT code and BoltzTraP2 26.3.1", "known_error": "In our tests on 28 metals, its plasma frequencies missed the measured ones by 13% in the median and were mostly too high, most of all in the magnets Fe and FeSn, at 1.7 and 2.6 times the measured."}, "notes": ["BoltzTraP2 interpolated the bands from 207 irreducible k-points. The sums over the Fermi surface are at 300 K, without spin–orbit coupling. The plasma frequency is Drude's, unscreened. All electrons are taken to have one mean free path λ, which isn't calculated. Correlations that make electrons heavier are left out.", "These are the figures of the magnetic order that is given, and can change much with that order.", "The remaining notes are on the crystal's structure and ground state.", "r²SCAN can give a metal moments that are too large, or that the real one lacks, and can choose the wrong order."], "values": {"plasma_frequency_eV": 2.99, "rms_fermi_velocity_1e5_m_per_s": 3.06, "resistivity_times_mean_free_path_1e-16_ohm_m2": 20.9, "lowest_plasma_frequency_eV": 1.94, "highest_plasma_frequency_eV": 3.4, "resistivity_times_mean_free_path_along_best_axis_1e-16_ohm_m2": 17.1, "resistivity_times_mean_free_path_along_worst_axis_1e-16_ohm_m2": 37.4, "spin_polarisation_of_current_percent": -19}, "structure": {"cell": {"a": 3.467, "c": 8.205}, "sites": [["Y", "1a", 0, 0, 0], ["Sc", "1a", 0, 0, 0.4374], ["Sc", "1b", 0.5, 0.5, 0.7004], ["Ag", "1b", 0.5, 0.5, 0.2453]], "relaxed_in": "r²SCAN", "starting_structure": "a calculated one from the Alexandria database"}, "ground_state": {"method": "r²SCAN", "program": "dft", "energy_above_hull_meV_per_atom": 63, "magnetic_order": "ferromagnetic"}, "notes_on_the_results": {"notes": ["The plasma frequency is 3.40 eV in the ab plane and 1.94 along c, with a root mean square of 2.99.", "The resistivity times λ is 17.1 × 10⁻¹⁶ Ω m² in the ab plane and 37.4 along c, with a harmonic mean of 20.9.", "The mean plasma frequency is 1.91 eV for the majority spin and 2.31 eV for the minority spin, which add in squares. In these sums the two spins have 0.67 and 0.24 states per eV and atom, with root-mean-square velocities of 2.27 and 4.61 × 10⁵ m/s. With one relaxation time, the current's spin polarisation is 19%, in favour of the minority spin."]}, "run_times": {"this_property": ["r²SCAN single point with band energies, 3 runs (4 atoms, 2,312 k-points, spin-polarised): from 34 s (bands at 207 k-points) to 41 s (bands at 320 k-points) on 16 vCPUs (Intel Xeon), summing to 1.9 min.", "BoltzTraP2, band interpolation and Boltzmann transport, 2 runs (4 atoms, 8 bands): 5 s (84 irreducible k-points) and 5 s (207 irreducible k-points) on 4 vCPUs (Intel Xeon).", "Together these used 31 vCPU-minutes."]}}